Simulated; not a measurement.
{"formula": "La3CoInS7", "space_group": "P6_3", "property": "a calculation that gave no result", "of": {"calculation": "the dielectric response"}, "method": {"name": "the dielectric response, for the crystal as relaxed in r²SCAN", "program": "dft"}, "notes": ["Perturbation theory here doesn't take r²SCAN with spin. So this calculation moves atoms for the vibrations and the Born charges, and takes the electronic permittivity from HSE06, or failing that from PBEsol. It also repeats the whole in PBEsol, for comparison.", "The remaining notes are on the crystal's structure and ground state.", "r²SCAN can choose the wrong magnetic order, or give one to a crystal that really has none."], "caution": "The crystal's structure or ground state is in some doubt; see the notes after the results.", "structure": {"cell": {"a": 10.155, "c": 6.353}, "sites": [["La", "6c", 0.1515, 0.3736, 0], ["Co", "2a", 0, 0, 0.1869], ["In", "2b", "1/3", "2/3", 0.5713], ["S", "2b", "1/3", "2/3", 0.193], ["S", "6c", 0.0822, 0.5669, 0.7372], ["S", "6c", 0.0942, 0.2243, 0.4191]], "relaxed_in": "r²SCAN", "starting_structure": "a measured one from the Crystallography Open Database"}, "ground_state": {"method": "r²SCAN", "program": "dft", "energy_above_hull_meV_per_atom": 29, "magnetic_order": "antiferromagnetic"}, "notes_on_the_results": {"notes": ["It was stopped before it finished.", "The remaining notes are on the crystal's structure and ground state.", "In its magnetic order, a distortion shifts atoms by up to 0.02 Å, which is averaged out in the structure that is given.", "Without a U, the gap in r²SCAN of a compound with moments on an open d shell can be several times too narrow."]}, "run_times": {"this_calculation": ["r²SCAN finite-difference Γ-point phonons with their ground state, unfinished (48 atoms, 24 k-points, spin-polarised): 6.1 h on 16 vCPUs (Intel Xeon)."]}}